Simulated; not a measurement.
{"formula": "C16H18N4O2", "space_group": "P-1", "property": "effective masses", "method": {"name": "r²SCAN+rVV10 without spin–orbit coupling or phonons, as the bare bands' conductivity masses, averaged over each edge's carriers at 300 K", "program": "The DFT code and BoltzTraP2 26.3.1"}, "notes": ["A carrier's mass is the harmonic mean over directions.", "The distance to the next band is the least at one k-point, among the states within 0.1 eV of the edge.", "Coordinates of k are in the reciprocal axes of the conventional cell.", "The remaining notes are on the crystal's structure and ground state.", "In a crystal of molecules, the gap in r²SCAN+rVV10 was typically 35 to 45% narrower than by G₀W₀ in our tests."], "caution": "Some of these results are doubtful; see the notes after them.", "values": {"electron_mass_mₑ": 4.8, "electron_masses_by_direction_mₑ": {"at 2° from a": 2.3, "at 19° from the normal to the ab plane": 6.7, "at 20° from b": 25}, "electron_density_of_states_mass_mₑ": 4.9, "effective_density_of_conduction_states_at_300_K_per_cm3": 2.7e+20, "conduction_bottom_at": "zone-boundary point k = (0, 0.5, 0)", "distance_to_the_next_conduction_band_eV": 0.24, "hole_mass_mₑ": 10, "hole_masses_by_direction_mₑ": {"at 28° from [1−11]": 4.8, "at 17° from [11−1]": 19, "at 21° from [011]": 37}, "hole_density_of_states_mass_mₑ": 10, "effective_density_of_valence_states_at_300_K_per_cm3": 8.3e+20, "valence_top_at": "zone-boundary point k = (0, 0.5, 0)", "distance_to_the_next_valence_band_eV": 0.01}, "structure": {"cell": {"a": 5.197, "b": 7.025, "c": 9.593, "alpha": 82.39, "beta": 76.97, "gamma": 82.19}, "sites": [["C", "2i", 0.0242, 0.2769, 0.3081], ["C", "2i", 0.0234, 0.7588, 0.4021], ["C", "2i", 0.0549, 0.7793, 0.2416], ["C", "2i", 0.203, 0.6511, 0.5985], ["C", "2i", 0.2152, 0.171, 0.5131], ["C", "2i", 0.2371, 0.1851, 0.3656], ["C", "2i", 0.3798, 0.7739, 0.0129], ["C", "2i", 0.3981, 0.5709, 0.9687], ["H", "2i", 0.0329, 0.2934, 0.1932], ["H", "2i", 0.2022, 0.5184, 0.0024], ["H", "2i", 0.2345, 0.8725, 0.9646], ["H", "2i", 0.3711, 0.5718, 0.6381], ["H", "2i", 0.3764, 0.1081, 0.5644], ["H", "2i", 0.4172, 0.1259, 0.2961], ["H", "2i", 0.4552, 0.7557, 0.2232], ["H", "2i", 0.4497, 0.5788, 0.8512], ["H", "2i", 0.4275, 0.1697, 0.0225], ["O", "2i", 0.1405, 0.1996, 0.815], ["N", "2i", 0.2304, 0.672, 0.4558], ["N", "2i", 0.3069, 0.7755, 0.1679]], "relaxed_in": "r²SCAN+rVV10", "starting_structure": "a measured one from the Crystallography Open Database"}, "ground_state": {"method": "r²SCAN+rVV10", "program": "dft", "energy_above_hull_meV_per_atom": 162, "magnetic_order": "none"}, "notes_on_the_results": {"notes": ["HSE06 puts the valence top at zone-boundary point k = (0.5, 0, 0), so the holes' masses may differ from these.", "The remaining notes are on the crystal's structure and ground state.", "Its volume ends 8% smaller than in the measured structure from which it began. The calculation leaves out thermal and zero-point expansion."], "on_the_method": {"known_error": "We have no test on crystals of molecules or on bands as narrow as its electrons' and holes', whose masses depend strongly on the functional, and whose real carriers often hop as small polarons."}}, "run_times": {"this_property": ["r²SCAN+rVV10 single point with band energies, 5 runs (40 atoms, 32 k-points): from 13 s (bands at 86 k-points) to 43 s (bands at 236 k-points) on 16 vCPUs, summing to 2.0 min.", "BoltzTraP2, band interpolation and Boltzmann transport (40 atoms, 6 bands, 583 irreducible k-points): 12 s on 4 vCPUs (AMD EPYC).", "Together these used 33 vCPU-minutes."]}}